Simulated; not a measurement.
{"formula": "LaCo2Si", "space_group": "P6_3/mmc", "property": "relaxed structure and formation energy", "method": {"name": "r²SCAN", "program": "dft", "known_error": "On magnetic metals in our tests, it missed measured formation enthalpies by 0.08 eV per atom and volumes by 2% on average. Its competing phases and elements may have used any of our builds. Put on one zero, their energies agreed within 0.13 meV per atom in nine of ten, but about one magnetic run in fifty ended in another state."}, "notes": ["A learned potential took the relaxation's first steps, and DFT finished it. No distortion of lower symmetry was looked for, except any that an order of spins or orbitals brings, so the crystal may be unstable against one.", "The hull is built from a list of measured and predicted phases of these elements, in the same method. Most of those were relaxed by a learned potential and then loosely by DFT, which in a few left the potential's cell as it was.", "In our tests the cohesive energies of 22 transition metals missed by 0.4 eV per atom on average, and a compound carries its elements' errors in proportion.", "The states at the Fermi level are averaged over about 0.1 eV.", "The formation energy is relative to double hcp La, ferromagnetic fcc Co (lower in r²SCAN than its usual form) and diamond Si.", "r²SCAN puts the magnetic metals Cr, Fe and Co too low in energy beside many of their compounds, so one that has been made can seem unstable, most of all where that element is among its competing phases. In our tests, the formation energies of CoSb, Co₂P, Zr₂Co, HfCo₂, FeGe, FeSi and Cr₃Si lay about 0.1 to 0.2 eV per atom above measured ones, but those of Pt's alloys with Cr or Fe (CrPt₃, FePt, FePt₃ and Fe₃Pt) lay about as far below.", "r²SCAN can give a metal moments that are too large, or that the real one lacks, and can choose the wrong order."], "structure": {"cell": {"a": 4.072, "c": 10.32}, "sites": [["La", "2c", "1/3", "2/3", 0.25], ["Co", "4f", "1/3", "2/3", 0.5208], ["Si", "2a", 0, 0, 0]], "relaxed_in": "r²SCAN", "before_relaxation": {"source": "a calculated one from the Alexandria database", "space_group": "P6_3/mmc", "cell": {"a": 4.049, "c": 9.904}, "sites": [["La", "2c", "1/3", "2/3", 0.25], ["Co", "4f", "1/3", "2/3", 0.533], ["Si", "2a", 0, 0, 0]]}}, "values": {"formation_energy_eV_per_atom": -0.379, "energy_above_hull_meV_per_atom": 102, "cohesive_energy_eV_per_atom": 4.89, "band_gap_eV": 0.0, "states_at_fermi_level_per_eV_per_atom": 0.8, "unenhanced_sommerfeld_coefficient_mJ_per_K2_per_mol_of_atoms": 1.88, "density_g_per_cm3": 6.38, "volume_Å3_per_atom": 18.53, "magnetic_order": "ferromagnetic", "kind_of_order_is_decided_in_this_method": true, "net_moment_μB_per_formula_unit": 2.82, "dimensions_of_bonding": 3, "is_polar": false, "nearest_neighbours_Å": {"Co–Si": 2.36, "La–Co": 2.79}, "neighbours": {"La": "8 Co (2 at 2.79 and 6 at 3.34 Å, the nearest two 180° apart) and 6 Si at 3.49 Å", "Co": "3 Si at 2.36 Å, 3 Co at 2.39 Å and 4 La (1 at 2.79 and 3 at 3.34 Å)", "Si": "6 Co at 2.36 Å and 6 La at 3.49 Å [distorted icosahedron]"}, "lowest_mixture_of_other_formulas": [{"formula": "LaCoSi", "space_group": "P4/nmm", "share_of_atoms": 0.75, "formation_energy_eV_per_atom": -0.642, "structure_is_from": "the Materials Project"}, {"formula": "Co", "share_of_atoms": 0.25}], "energy_above_that_mixture_meV_per_atom": 102}, "notes_on_the_results": {"notes": ["Another structure of this formula, one built by analogy with a form of LaNi₂Si, in space group R-3m, lies 2 meV per atom below the crystal, which counts as a tie, and has nearly the same volume."]}, "run_times": {"relaxation_and_ground_state": ["The learned potential PET-OMat, first guess at the structure, which DFT may not use (8 atoms): 7 s on 4 vCPUs (Intel Xeon).", "r²SCAN single point, 8 runs (8 atoms): from 12 s (108 k-points, spin-polarised) to 40 s (720 k-points, spin-polarised) on 4 vCPUs (Intel Xeon), summing to 2.8 min.", "r²SCAN single point, 9 runs (spin-polarised): from 8 s (16 atoms, 200 k-points, light settings) to 79 s (32 atoms, 160 k-points) on 16 vCPUs, summing to 3.9 min.", "r²SCAN relaxation, 6 runs (spin-polarised): from 8 s (8 atoms, 324 k-points, 7 steps) to 61 s (32 atoms, 72 k-points, 6 steps) on 16 vCPUs, summing to 3.2 min.", "r²SCAN single point, 2 runs (8 atoms, 324 k-points, spin-polarised, light settings): 93 s to 4.1 min each on 4 vCPUs (Intel Xeon).", "r²SCAN single point with band energies (8 atoms, 720 k-points, bands at 138 k-points, spin-polarised): 8 s on 16 vCPUs (AMD EPYC).", "Together these used 2.5 vCPU-hours."]}}